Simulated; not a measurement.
{"material": "amorphous Ti₀.₆Hf₀.₄O₂ on Ge", "family": "amorphous insulators on silicon, germanium and other cubic channels", "design": {"channel": "Ge", "host": "Ti", "guest": "Hf", "share": 0.4, "nitrogen": 0}, "what": "one periodic stack of amorphous Ti₀.₆Hf₀.₄O₂ and Ge(001), with two interfaces", "formula": "Hf16Ti24Ge88O96", "method": "A stack is periodic, with two abrupt interfaces on Ge(001), and has no native oxide, interlayer, hydrogen or fixed charge. The insulator has just enough extra anions to take the electrons of the faces' cut bonds. The insulator was melted and quenched between the faces by the learned potential PET-MAD, with every mass set to 25 u, under restraints that keep the channel whole, its back bonds free of anions, the anions apart and the film unpolarised. Then r²SCAN relaxed it for up to about eight steps at one k-point, with the channel's inner planes held, and lined up the two sides by the potentials at their atoms. The insulator's edges are medians over 6 cells of the glass alone, which PET-MAD quenched and r²SCAN relaxed. They are from PBE0 with 1/ε∞ of exact exchange, in one snapshot of PET-MAD's zero-point and 300 K vibrations. The channel's edges are HSE06's at r²SCAN's lattice, with the valence edge raised as spin–orbit coupling raises r²SCAN's. The code is our DFT code, but for the channel's lattice and spin–orbit shift and the glass's ε∞, which are VASP's.", "check_against_measurements": {"summary": "This method failed its check, against internal photoemission from one group on 12 channels and photoemission from seven groups on silicon. Between channels, a change in the insulator's conduction edge over the channel's valence edge was 0.68 eV off (root mean square), where 0.5 was allowed and predicting no change gives 0.70. A change of insulator was 0.69 eV off for electrons, against 0.64, and 0.87 for holes, against 0.92. Without silica, both were about twice as far off as predicting no change. Against internal photoemission, the conduction edges of insulators other than silica lay 0.5 eV too low on silicon, on average, and 0.5 eV too high on germanium. Barriers for holes were 0.7 eV too high on average, and Al₂O₃'s and HfO₂'s on silicon 0.9 to 2.3 eV too high. Nine of the alloy channels weren't compared, SiGe among them. The channel's gap, which the barrier for electrons subtracts, is unchecked, as are the density, the permittivity and the bonds.", "properties": {}}, "caveats": ["The potential feels no long-range field, and it sets where the ions near the interface end up, and so the interface's dipole. Melting eight pairs again in r²SCAN moved their mean barriers by up to 0.7 eV, and the standard errors leave that out.", "A stack has a gap if r²SCAN gives it over 0.3 eV at its one k-point. The others are averaged in, and the mean is unsound if they are the majority.", "By our own rule, a cell is partly crystallised if its cations' strongest Bragg peak is over half a perfect crystal's. Glassy ones have 0.15 to 0.4 of it, and some lie between.", "The hybrid's gaps of these glasses can miss those of real films by about 2 eV either way. Silica's is 9.9 eV against a measured 8.9 (Afanas'ev and Stesmans, 2000)."], "this_stack": {"electron_barrier_ev": 1.456, "hole_barrier_ev": 2.839, "r2scan_gap_at_one_k_point_ev": 0.705}, "mean_of_all_stacks": {"electron_barrier_ev": 1.535, "hole_barrier_ev": 2.761, "percent_with_a_gap": 100.0}, "partly_crystallised": false, "strongest_bragg_peak_of_the_cations": 0.378, "mean_atom_of_the_channel_faces": {"bonds_to_insulator_anions": 2.062, "bonds_to_insulator_cations": 0.062, "bonds_along_the_face": 0.0, "share_with_under_four_bonds": 0.0}, "largest_force_left_ev_angstrom": 0.327, "quench_ps": 13.8, "structure_from_learned_potential": {"lattice_angstrom": [[11.361, 0.0, 0.0], [0.0, 11.361, 0.0], [0.0, 0.0, 31.668]], "sites_fractional": [["Ge", 0.9793, 0.9619, 0.4494], ["Ge", 0.2677, 0.267, 0.4471], ["Ge", 0.0181, 0.5257, 0.451], ["Ge", 0.2266, 0.7374, 0.4633], ["Ge", 0.4821, 0.0189, 0.4446], ["Ge", 0.7162, 0.1959, 0.4552], ["Ge", 0.4886, 0.4601, 0.457], ["Ge", 0.7546, 0.7779, 0.4444], ["Ge", 0.1238, 0.382, 0.4063], ["Ge", 0.3671, 0.136, 0.3972], ["Ge", 0.1252, 0.8617, 0.4051], ["Ge", 0.3779, 0.6236, 0.4153], ["Ge", 0.6301, 0.3611, 0.4088], ["Ge", 0.8734, 0.1159, 0.4079], ["Ge", 0.6114, 0.8845, 0.4022], ["Ge", 0.8724, 0.628, 0.4057], ["Ge", 0.9981, 0.2499, 0.3626], ["Ge", 0.2449, 0.9961, 0.3595], ["Ge", 0.9979, 0.7454, 0.3588], ["Ge", 0.2537, 0.5041, 0.3624], ["Ge", 0.5041, 0.2535, 0.3579], ["Ge", 0.7485, 0.0008, 0.359], ["Ge", 0.4943, 0.7449, 0.362], ["Ge", 0.7487, 0.4963, 0.3624], ["Ge", 0.125, 0.125, 0.3139], ["Ge", 0.375, 0.375, 0.3139], ["Ge", 0.125, 0.625, 0.3139], ["Ge", 0.375, 0.875, 0.3139], ["Ge", 0.625, 0.125, 0.3139], ["Ge", 0.875, 0.375, 0.3139], ["Ge", 0.625, 0.625, 0.3139], ["Ge", 0.875, 0.875, 0.3139], ["Ge", 0.0, 0.0, 0.2691], ["Ge", 0.25, 0.25, 0.2691], ["Ge", 0.0, 0.5, 0.2691], ["Ge", 0.25, 0.75, 0.2691], ["Ge", 0.5, 0.0, 0.2691], ["Ge", 0.75, 0.25, 0.2691], ["Ge", 0.5, 0.5, 0.2691], ["Ge", 0.75, 0.75, 0.2691], ["Ge", 0.125, 0.375, 0.2242], ["Ge", 0.375, 0.125, 0.2242], ["Ge", 0.125, 0.875, 0.2242], ["Ge", 0.375, 0.625, 0.2242], ["Ge", 0.625, 0.375, 0.2242], ["Ge", 0.875, 0.125, 0.2242], ["Ge", 0.625, 0.875, 0.2242], ["Ge", 0.875, 0.625, 0.2242], ["Ge", 0.0, 0.25, 0.1794], ["Ge", 0.25, 0.0, 0.1794], ["Ge", 0.0, 0.75, 0.1794], ["Ge", 0.25, 0.5, 0.1794], ["Ge", 0.5, 0.25, 0.1794], ["Ge", 0.75, 0.0, 0.1794], ["Ge", 0.5, 0.75, 0.1794], ["Ge", 0.75, 0.5, 0.1794], ["Ge", 0.125, 0.125, 0.1345], ["Ge", 0.375, 0.375, 0.1345], ["Ge", 0.125, 0.625, 0.1345], ["Ge", 0.375, 0.875, 0.1345], ["Ge", 0.625, 0.125, 0.1345], ["Ge", 0.875, 0.375, 0.1345], ["Ge", 0.625, 0.625, 0.1345], ["Ge", 0.875, 0.875, 0.1345], ["Ge", 0.0021, 0.9996, 0.0889], ["Ge", 0.2491, 0.2521, 0.0886], ["Ge", 0.9911, 0.5094, 0.0915], ["Ge", 0.2507, 0.7485, 0.0899], ["Ge", 0.5001, 0.0026, 0.0881], ["Ge", 0.7513, 0.2507, 0.0914], ["Ge", 0.4991, 0.5011, 0.0894], ["Ge", 0.7492, 0.7529, 0.0871], ["Ge", 0.1171, 0.3853, 0.0506], ["Ge", 0.38, 0.1339, 0.0427], ["Ge", 0.1317, 0.8769, 0.045], ["Ge", 0.3737, 0.6236, 0.0445], ["Ge", 0.6324, 0.3803, 0.048], ["Ge", 0.8793, 0.1317, 0.0473], ["Ge", 0.6314, 0.8845, 0.042], ["Ge", 0.8796, 0.6336, 0.0415], ["Ge", 0.9823, 0.2782, 0.0047], ["Ge", 0.2676, 0.9916, 0.0006], ["Ge", 0.0295, 0.741, 0.9968], ["Ge", 0.2232, 0.5147, 0.0034], ["Ge", 0.5341, 0.2414, 0.0016], ["Ge", 0.7663, 0.0136, 0.9989], ["Ge", 0.4798, 0.771, 0.0023], ["Ge", 0.7663, 0.4883, 0.0009], ["O", 0.3801, 0.9775, 0.483], ["O", 0.3726, 0.3627, 0.4711], ["O", 0.6854, 0.8867, 0.6475], ["O", 0.4903, 0.7144, 0.9514], ["O", 0.1803, 0.0762, 0.5729], ["O", 0.0955, 0.1387, 0.6455], ["Hf", 0.2604, 0.6508, 0.7532], ["O", 0.4142, 0.5295, 0.8404], ["O", 0.1591, 0.5257, 0.726], ["O", 0.2659, 0.7598, 0.7031], ["O", 0.7307, 0.5263, 0.9495], ["Ti", 0.4924, 0.6233, 0.8039], ["O", 0.4737, 0.7146, 0.5569], ["O", 0.2971, 0.9363, 0.7639], ["O", 0.6008, 0.2891, 0.5841], ["O", 0.1773, 0.5462, 0.8023], ["O", 0.7898, 0.5201, 0.8554], ["O", 0.0953, 0.1014, 0.7376], ["O", 0.6347, 0.8875, 0.5651], ["Ti", 0.0823, 0.463, 0.6717], ["O", 0.5497, 0.659, 0.6578], ["Ti", 0.1925, 0.749, 0.6511], ["O", 0.2771, 0.7149, 0.9045], ["O", 0.1081, 0.7574, 0.7627], ["O", 0.2505, 0.8077, 0.5156], ["O", 0.5191, 0.2993, 0.7687], ["O", 0.8721, 0.3771, 0.9839], ["O", 0.7469, 0.681, 0.7083], ["O", 0.1442, 0.6343, 0.9789], ["O", 0.4054, 0.9418, 0.5763], ["Hf", 0.0348, 0.1427, 0.7997], ["O", 0.8206, 0.7898, 0.8122], ["Ti", 0.1811, 0.1758, 0.6966], ["O", 0.3322, 0.1917, 0.7232], ["Ti", 0.3904, 0.8128, 0.9189], ["Hf", 0.8431, 0.4516, 0.9078], ["O", 0.8078, 0.5159, 0.6378], ["Hf", 0.5546, 0.9872, 0.613], ["O", 0.0558, 0.3931, 0.6215], ["O", 0.5189, 0.8593, 0.8875], ["Ti", 0.8399, 0.6308, 0.5965], ["Hf", 0.8075, 0.8919, 0.5989], ["O", 0.807, 0.8502, 0.8973], ["O", 0.6513, 0.0376, 0.8731], ["Ti", 0.1937, 0.0644, 0.8966], ["O", 0.4958, 0.0363, 0.7379], ["Ti", 0.3318, 0.8063, 0.569], ["O", 0.0334, 0.3266, 0.7839], ["Ti", 0.1384, 0.346, 0.9198], ["O", 0.9632, 0.9716, 0.5993], ["Ti", 0.4157, 0.0546, 0.6893], ["O", 0.1345, 0.3523, 0.5441], ["Hf", 0.2262, 0.0203, 0.5145], ["O", 0.1937, 0.8509, 0.601], ["O", 0.8717, 0.7516, 0.6301], ["O", 0.6541, 0.604, 0.5787], ["Ti", 0.2733, 0.456, 0.8349], ["O", 0.9809, 0.5499, 0.9215], ["O", 0.7787, 0.4062, 0.5573], ["O", 0.0878, 0.8766, 0.6711], ["O", 0.7702, 0.2019, 0.5067], ["O", 0.5518, 0.3005, 0.9519], ["O", 0.1858, 0.4804, 0.8841], ["Ti", 0.4608, 0.3056, 0.6256], ["O", 0.0363, 0.2347, 0.9552], ["Hf", 0.918, 0.1769, 0.8981], ["O", 0.9339, 0.5903, 0.7845], ["Ti", 0.3908, 0.2128, 0.7789], ["Hf", 0.9744, 0.4149, 0.5513], ["O", 0.2253, 0.1737, 0.4881], ["O", 0.4737, 0.3739, 0.6756], ["O", 0.0213, 0.0219, 0.9043], ["Ti", 0.0429, 0.4766, 0.7659], ["O", 0.1175, 0.6148, 0.6507], ["O", 0.151, 0.1041, 0.8405], ["Ti", 0.9153, 0.913, 0.9296], ["O", 0.3846, 0.7402, 0.7931], ["O", 0.0505, 0.7467, 0.8532], ["O", 0.3704, 0.8811, 0.979], ["O", 0.8026, 0.7564, 0.5549], ["Hf", 0.1443, 0.2508, 0.5933], ["O", 0.5628, 0.4653, 0.507], ["Hf", 0.7653, 0.6149, 0.8063], ["O", 0.9463, 0.448, 0.4903], ["Ti", 0.6415, 0.7424, 0.5411], ["O", 0.3182, 0.9591, 0.8884], ["O", 0.2, 0.0412, 0.9557], ["O", 0.875, 0.8972, 0.9866], ["O", 0.0684, 0.9818, 0.4939], ["O", 0.5498, 0.7991, 0.7362], ["O", 0.3341, 0.6911, 0.6166], ["Hf", 0.7714, 0.2179, 0.5675], ["O", 0.1178, 0.6287, 0.4759], ["Hf", 0.1512, 0.9184, 0.7334], ["O", 0.6251, 0.5431, 0.7768], ["O", 0.2289, 0.4085, 0.9634], ["Hf", 0.6774, 0.863, 0.8536], ["O", 0.7674, 0.2769, 0.9039], ["O", 0.0193, 0.9468, 0.7868], ["O", 0.1572, 0.3292, 0.6912], ["Ti", 0.1029, 0.9847, 0.6223], ["O", 0.941, 0.244, 0.575], ["O", 0.2953, 0.3192, 0.8069], ["Ti", 0.4714, 0.0231, 0.8647], ["O", 0.4731, 0.1278, 0.9059], ["O", 0.9687, 0.5786, 0.5722], ["O", 0.9885, 0.3367, 0.8886], ["Hf", 0.1088, 0.6539, 0.9029], ["Hf", 0.538, 0.4322, 0.7311], ["O", 0.4727, 0.9198, 0.6634], ["O", 0.6315, 0.1123, 0.9857], ["O", 0.5523, 0.9292, 0.8125], ["Ti", 0.621, 0.4419, 0.5593], ["Ti", 0.8037, 0.5321, 0.6928], ["O", 0.7225, 0.0694, 0.5979], ["O", 0.9526, 0.471, 0.7096], ["O", 0.7023, 0.4256, 0.7098], ["O", 0.0281, 0.7878, 0.9419], ["O", 0.3096, 0.2806, 0.614], ["Ti", 0.4579, 0.8999, 0.7686], ["O", 0.477, 0.4666, 0.5962], ["O", 0.4908, 0.1384, 0.6426], ["O", 0.223, 0.2274, 0.9022], ["O", 0.8603, 0.8734, 0.4688], ["O", 0.617, 0.6988, 0.834], ["Ti", 0.991, 0.7929, 0.8035], ["Ti", 0.4813, 0.6218, 0.6079], ["O", 0.6594, 0.7251, 0.485], ["O", 0.4118, 0.1082, 0.8207], ["O", 0.2567, 0.02, 0.682], ["O", 0.4114, 0.5483, 0.752], ["Ti", 0.6269, 0.7733, 0.6877], ["Hf", 0.6404, 0.1611, 0.9217], ["O", 0.8101, 0.0665, 0.941], ["O", 0.9009, 0.1415, 0.8379], ["O", 0.5913, 0.1089, 0.4689]]}, "structure_after_r2scan": {"lattice_angstrom": [[11.361, 0.0, 0.0], [0.0, 11.361, 0.0], [0.0, 0.0, 31.668]], "sites_fractional": [["Ge", 0.9902, 0.9649, 0.447], ["Ge", 0.2753, 0.2633, 0.4493], ["Ge", 0.0163, 0.5237, 0.4499], ["Ge", 0.2272, 0.7321, 0.4585], ["Ge", 0.4906, 0.0146, 0.4395], ["Ge", 0.7165, 0.1973, 0.4512], ["Ge", 0.4909, 0.4649, 0.4531], ["Ge", 0.7666, 0.7808, 0.4438], ["Ge", 0.1245, 0.375, 0.409], ["Ge", 0.3699, 0.1361, 0.3966], ["Ge", 0.129, 0.8614, 0.4033], ["Ge", 0.3809, 0.6244, 0.4138], ["Ge", 0.6312, 0.3628, 0.4072], ["Ge", 0.8766, 0.1159, 0.4072], ["Ge", 0.6205, 0.88, 0.401], ["Ge", 0.8761, 0.628, 0.4046], ["Ge", 0.9995, 0.2503, 0.3618], ["Ge", 0.2466, 0.9975, 0.3583], ["Ge", 0.9994, 0.7465, 0.3575], ["Ge", 0.2525, 0.5007, 0.363], ["Ge", 0.5047, 0.255, 0.3567], ["Ge", 0.7513, 0.0014, 0.358], ["Ge", 0.4969, 0.7456, 0.3607], ["Ge", 0.7499, 0.4979, 0.3609], ["Ge", 0.125, 0.125, 0.3139], ["Ge", 0.375, 0.375, 0.3139], ["Ge", 0.125, 0.625, 0.3139], ["Ge", 0.375, 0.875, 0.3139], ["Ge", 0.625, 0.125, 0.3139], ["Ge", 0.875, 0.375, 0.3139], ["Ge", 0.625, 0.625, 0.3139], ["Ge", 0.875, 0.875, 0.3139], ["Ge", 0.0, 0.0, 0.2691], ["Ge", 0.25, 0.25, 0.2691], ["Ge", 0.0, 0.5, 0.2691], ["Ge", 0.25, 0.75, 0.2691], ["Ge", 0.5, 0.0, 0.2691], ["Ge", 0.75, 0.25, 0.2691], ["Ge", 0.5, 0.5, 0.2691], ["Ge", 0.75, 0.75, 0.2691], ["Ge", 0.125, 0.375, 0.2242], ["Ge", 0.375, 0.125, 0.2242], ["Ge", 0.125, 0.875, 0.2242], ["Ge", 0.375, 0.625, 0.2242], ["Ge", 0.625, 0.375, 0.2242], ["Ge", 0.875, 0.125, 0.2242], ["Ge", 0.625, 0.875, 0.2242], ["Ge", 0.875, 0.625, 0.2242], ["Ge", 0.0, 0.25, 0.1794], ["Ge", 0.25, 0.0, 0.1794], ["Ge", 0.0, 0.75, 0.1794], ["Ge", 0.25, 0.5, 0.1794], ["Ge", 0.5, 0.25, 0.1794], ["Ge", 0.75, 0.0, 0.1794], ["Ge", 0.5, 0.75, 0.1794], ["Ge", 0.75, 0.5, 0.1794], ["Ge", 0.125, 0.125, 0.1345], ["Ge", 0.375, 0.375, 0.1345], ["Ge", 0.125, 0.625, 0.1345], ["Ge", 0.375, 0.875, 0.1345], ["Ge", 0.625, 0.125, 0.1345], ["Ge", 0.875, 0.375, 0.1345], ["Ge", 0.625, 0.625, 0.1345], ["Ge", 0.875, 0.875, 0.1345], ["Ge", 0.0003, 0.0001, 0.0891], ["Ge", 0.2494, 0.252, 0.089], ["Ge", 0.9908, 0.5082, 0.0905], ["Ge", 0.2501, 0.7481, 0.0889], ["Ge", 0.5007, 0.0016, 0.0887], ["Ge", 0.7507, 0.2514, 0.0899], ["Ge", 0.4988, 0.5005, 0.0882], ["Ge", 0.7473, 0.7538, 0.0869], ["Ge", 0.116, 0.3813, 0.049], ["Ge", 0.3776, 0.1295, 0.0432], ["Ge", 0.1254, 0.8759, 0.0444], ["Ge", 0.3747, 0.6251, 0.0414], ["Ge", 0.6282, 0.3765, 0.0441], ["Ge", 0.8779, 0.1285, 0.045], ["Ge", 0.6329, 0.8892, 0.041], ["Ge", 0.8726, 0.6308, 0.0401], ["Ge", 0.9804, 0.2754, 0.0028], ["Ge", 0.2631, 0.9902, 0.0016], ["Ge", 0.0163, 0.7455, 0.9966], ["Ge", 0.2163, 0.518, 0.0033], ["Ge", 0.5306, 0.2277, 0.0002], ["Ge", 0.7663, 0.0145, 0.994], ["Ge", 0.4818, 0.7796, 0.0012], ["Ge", 0.7648, 0.4843, 0.9972], ["O", 0.3841, 0.9625, 0.4749], ["O", 0.3732, 0.3728, 0.4681], ["O", 0.6585, 0.9021, 0.647], ["O", 0.5096, 0.7442, 0.9482], ["O", 0.1701, 0.0694, 0.5705], ["O", 0.0788, 0.149, 0.639], ["Hf", 0.2669, 0.6363, 0.7465], ["O", 0.4083, 0.5387, 0.8343], ["O", 0.1621, 0.519, 0.7173], ["O", 0.2634, 0.7402, 0.6962], ["O", 0.7358, 0.5194, 0.9446], ["Ti", 0.4972, 0.6194, 0.7964], ["O", 0.4777, 0.7195, 0.5581], ["O", 0.3287, 0.9335, 0.7349], ["O", 0.5876, 0.2881, 0.5788], ["O", 0.1789, 0.5265, 0.7937], ["O", 0.8068, 0.5281, 0.8491], ["O", 0.0924, 0.087, 0.7317], ["O", 0.627, 0.8946, 0.5617], ["Ti", 0.0951, 0.4516, 0.6632], ["O", 0.5653, 0.6631, 0.656], ["Ti", 0.1853, 0.7404, 0.6458], ["O", 0.2765, 0.7223, 0.9104], ["O", 0.1262, 0.7522, 0.7616], ["O", 0.2553, 0.796, 0.5115], ["O", 0.5158, 0.2789, 0.7637], ["O", 0.865, 0.368, 0.9836], ["O", 0.7612, 0.6477, 0.7178], ["O", 0.1347, 0.6392, 0.9808], ["O", 0.386, 0.9461, 0.5645], ["Hf", 0.0435, 0.1259, 0.7972], ["O", 0.8641, 0.7598, 0.7995], ["Ti", 0.1692, 0.1718, 0.6895], ["O", 0.3201, 0.1751, 0.7218], ["Ti", 0.3918, 0.8229, 0.9168], ["Hf", 0.846, 0.4492, 0.9009], ["O", 0.8122, 0.516, 0.6443], ["Hf", 0.5353, 0.9897, 0.6082], ["O", 0.0615, 0.3949, 0.6111], ["O", 0.491, 0.836, 0.8716], ["Ti", 0.8191, 0.6276, 0.6022], ["Hf", 0.7908, 0.9021, 0.6022], ["O", 0.8166, 0.8524, 0.8859], ["O", 0.6271, 0.0087, 0.8848], ["Ti", 0.1951, 0.0746, 0.8975], ["O", 0.5205, 0.0333, 0.7257], ["Ti", 0.3249, 0.7997, 0.5653], ["O", 0.0568, 0.2983, 0.7756], ["Ti", 0.1267, 0.3576, 0.9168], ["O", 0.9545, 0.9624, 0.6045], ["Ti", 0.3982, 0.0333, 0.6872], ["O", 0.1152, 0.3456, 0.5342], ["Hf", 0.2483, 0.0127, 0.5135], ["O", 0.1892, 0.8472, 0.5974], ["O", 0.8147, 0.7546, 0.6414], ["O", 0.6557, 0.6029, 0.5773], ["Ti", 0.2751, 0.4512, 0.8307], ["O", 0.9938, 0.5257, 0.9218], ["O", 0.7697, 0.4052, 0.558], ["O", 0.0858, 0.8659, 0.6697], ["O", 0.7676, 0.2099, 0.503], ["O", 0.5169, 0.2757, 0.9485], ["O", 0.1879, 0.4834, 0.8789], ["Ti", 0.4567, 0.2991, 0.6208], ["O", 0.0282, 0.2405, 0.9512], ["Hf", 0.9171, 0.1731, 0.8952], ["O", 0.9158, 0.524, 0.7669], ["Ti", 0.3831, 0.2008, 0.7746], ["Hf", 0.9624, 0.4184, 0.5509], ["O", 0.2618, 0.1743, 0.4946], ["O", 0.4763, 0.369, 0.6713], ["O", 0.0235, 0.0206, 0.9035], ["Ti", 0.0533, 0.4455, 0.7561], ["O", 0.1024, 0.6116, 0.6443], ["O", 0.1595, 0.0964, 0.8403], ["Ti", 0.9122, 0.9107, 0.9246], ["O", 0.4032, 0.7429, 0.7792], ["O", 0.0687, 0.7337, 0.8546], ["O", 0.3693, 0.8855, 0.9795], ["O", 0.8001, 0.7647, 0.561], ["Hf", 0.1432, 0.2485, 0.5836], ["O", 0.5628, 0.4758, 0.5037], ["Hf", 0.7748, 0.6051, 0.7946], ["O", 0.9334, 0.4663, 0.4909], ["Ti", 0.646, 0.7474, 0.5408], ["O", 0.335, 0.9816, 0.8915], ["O", 0.1992, 0.0458, 0.9565], ["O", 0.8639, 0.8883, 0.9816], ["O", 0.091, 0.9896, 0.4883], ["O", 0.5894, 0.8119, 0.7285], ["O", 0.3293, 0.6829, 0.6133], ["Hf", 0.7634, 0.2189, 0.5639], ["O", 0.1203, 0.625, 0.4725], ["Hf", 0.1563, 0.909, 0.7262], ["O", 0.6222, 0.5235, 0.7747], ["O", 0.2181, 0.4251, 0.959], ["Hf", 0.6614, 0.8519, 0.8533], ["O", 0.763, 0.2747, 0.8992], ["O", 0.0424, 0.9427, 0.7853], ["O", 0.1885, 0.3262, 0.6772], ["Ti", 0.1028, 0.9902, 0.6197], ["O", 0.9316, 0.2439, 0.5716], ["O", 0.3019, 0.3072, 0.8072], ["Ti", 0.4687, 0.0245, 0.8546], ["O", 0.4881, 0.1697, 0.874], ["O", 0.944, 0.5823, 0.575], ["O", 0.9855, 0.3316, 0.8814], ["Hf", 0.1145, 0.6465, 0.9059], ["Hf", 0.5432, 0.4139, 0.7279], ["O", 0.433, 0.916, 0.651], ["O", 0.6305, 0.1087, 0.9791], ["O", 0.5857, 0.9434, 0.8073], ["Ti", 0.6117, 0.4437, 0.5564], ["Ti", 0.8227, 0.5009, 0.7004], ["O", 0.712, 0.0729, 0.5951], ["O", 0.9724, 0.418, 0.6999], ["O", 0.7117, 0.398, 0.7109], ["O", 0.0158, 0.7797, 0.9402], ["O", 0.3109, 0.2833, 0.6004], ["Ti", 0.4895, 0.9086, 0.7592], ["O", 0.4766, 0.4723, 0.5943], ["O", 0.4756, 0.1361, 0.6385], ["O", 0.2153, 0.2354, 0.9015], ["O", 0.8727, 0.876, 0.4679], ["O", 0.6311, 0.6988, 0.8219], ["Ti", 0.0183, 0.7922, 0.8042], ["Ti", 0.4819, 0.6262, 0.6081], ["O", 0.6728, 0.7303, 0.4854], ["O", 0.3982, 0.0593, 0.8031], ["O", 0.2344, 0.0295, 0.6683], ["O", 0.416, 0.5347, 0.7466], ["Ti", 0.6704, 0.7574, 0.6831], ["Hf", 0.6265, 0.1693, 0.9143], ["O", 0.8136, 0.0628, 0.937], ["O", 0.908, 0.1303, 0.8351], ["O", 0.5941, 0.108, 0.4654]]}, "definitions": "The barrier for holes is the channel's valence edge less the insulator's, and that for electrons is the insulator's conduction edge less the channel's. By our own rule, the glass's valence edge passes over one filled level for every 20 anions, which in oxides usually puts it 0.2 to 0.7 eV under the highest, and with nitrogen can put it further. Its conduction edge passes over up to as many empty levels that are spread over fewer than ten atoms.", "run_times": ["r²SCAN and HSE06 on the channel's crystal in our DFT code (8 atoms): 44 s on 16 vCPUs (Intel Xeon).", "melt, quench and vibrations of the glass with PET-MAD, 6 runs (105 atoms): 894 to 1,101 s each on 4 vCPUs (Intel Xeon).", "r²SCAN relaxation of the glass in our DFT code, 6 runs (105 atoms): 194 to 494 s each on 16 vCPUs (AMD EPYC).", "levels of the glass in our DFT code, once with HSE06 and twice with dielectric-dependent PBE0, 6 runs (105 atoms): 345 to 821 s each on 16 vCPUs (AMD EPYC, Intel Xeon).", "melt and quench of the insulator on the channel with PET-MAD, 10 runs (224 atoms): 819 to 1,244 s each on 16 vCPUs (AMD EPYC, Intel Xeon).", "r²SCAN relaxation of the stack in our DFT code, 10 runs (224 atoms): 231 to 688 s each on 16 vCPUs (AMD EPYC, Intel Xeon)."]}